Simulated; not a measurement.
{"formula": "Ba3GaAs", "space_group": "C2/m", "property": "orbital make-up of the electronic states", "method": {"name": "r²SCAN+rVV10, with Löwdin's projections of the states", "program": "our DFT code", "known_error": "In our tests on 61 crystals, our DFT code and VASP agreed within 0.05 eV on a centre and 1 point on a share nine times in ten, but another choice of orbitals often changes a share by 10 to 60% of itself, and typically moves a centre by 0.1 eV, or by 0.3 for an early metal's d and 0.7 for a metal's p."}, "notes": ["Our DFT code projects the states on free atoms' orbitals, made orthogonal by Löwdin's method, and our own script averages over energy, so counts and shares are approximate.", "A shell's centre is the mean energy of the middle 80% of its filled states, over all its element's atoms, and its marks are the means around their 10% and 90% points. Its count includes its share of the bonds, so a formally empty shell has one too.", "Energies are from the Fermi level, and states are counted down to −17 eV. A shell may have gaps between its marks, so its centre is a mean and needn't be a level. Weight in a distant band can pull a mark far out, and the centre too.", "Densities of states are of both spins, and are converged to about 5%, except beside narrow peaks and in dips. Those at the Fermi level are averaged over about 0.1 eV, so beside a steep edge they take in its tail.", "The rest of the states lies in shells that aren't named, such as most elements' outer s, or in no orbital, as between the atoms. Most metals' empty p shells aren't projected on, so their neighbours' counts and shares take in part of that weight.", "The empty d shell of Ba is projected on for the shares, and not for the counts.", "The d shell of Ba is wide enough to take in part of the neighbours' states, so its weight at the Fermi level can be too high.", "These states are calculated without spin–orbit coupling, which would split Ba 5p."], "caution": "The crystal's structure or ground state is in some doubt; see the notes after the results.", "values": {"filled_shells": {"Ba 5p": {"electrons_per_atom": 6.0, "centre_eV": -14.21, "lower_mark_eV": -14.8, "upper_mark_eV": -13.8}, "Ga 4s": {"electrons_per_atom": 1.4, "centre_eV": -5.56, "lower_mark_eV": -7.1, "upper_mark_eV": -3.3}, "Ga 4p": {"electrons_per_atom": 2.9, "centre_eV": null, "lower_mark_eV": null, "upper_mark_eV": -0.3}, "As 4s": {"electrons_per_atom": 1.8, "centre_eV": -9.81, "lower_mark_eV": -10.6, "upper_mark_eV": -9.7}, "As 4p": {"electrons_per_atom": 4.9, "centre_eV": -1.9, "lower_mark_eV": -2.5, "upper_mark_eV": -1.2}}, "states_at_the_fermi_level_per_eV_per_atom": 0.21, "mean_states_per_eV_per_atom_in_ranges_from_the_fermi_level": {"−1.5 to 0 eV": 0.64, "−0.3 to 0 eV": 0.5, "0 to 0.3 eV": 0.36, "0 to 1.5 eV": 0.85}, "shares_at_the_fermi_level_percent": {"Ba 5d": 62, "Ga 4p": 22, "As 4p": 4, "Ga 4s": 1, "As 4s": 1, "the rest": 11}, "states_at_the_fermi_level_per_eV_per_atom_of_its_element": {"Ba 5d": 0.22, "Ga 4s": 0.012, "Ga 4p": 0.23, "As 4s": 0.007, "As 4p": 0.039}}, "structure": {"cell": {"a": 17.664, "b": 4.509, "c": 9.414, "beta": 93.5}, "sites": [["Ba", "4i", 0.0509, 0, 0.1595], ["Ba", "4i", 0.2381, 0, 0.8244], ["Ba", "4i", 0.3983, 0, 0.4174], ["Ga", "4i", 0.2148, 0, 0.4437], ["As", "4i", 0.3902, 0, 0.0688]], "relaxed_in": "r²SCAN+rVV10", "starting_structure": "a calculated one from the Alexandria database"}, "ground_state": {"method": "r²SCAN+rVV10", "program": "our DFT code", "energy_above_hull_meV_per_atom": 84, "magnetic_order": "ferrimagnetic"}, "notes_on_the_results": {"notes": ["Part of Ga 4p lies far down, among the s bands, which pull its lower mark down to −6.8 eV, and can pull its centre too, which comes out at −1.32 eV, so neither is given as a value.", "Within 1.5 eV of the Fermi level the density of states, per eV and atom and averaged over about 0.1 eV, is highest (1.13) at the lower end of that range. Within 1.5 eV of the Fermi level it is lowest (0.21) at the Fermi level.", "The remaining notes are on the crystal's structure and ground state.", "DFT often gives a metal weak moments that the real one lacks, so this one's may not be real."]}, "run_times": {"this_property": ["Our DFT code, r²SCAN+rVV10 single point with density of states, 2 runs (10 atoms, 256 k-points, 1,575-point k-mesh for the density of states, spin-polarised): 3.2 to 3.8 min each on 16 vCPUs (AMD EPYC).", "Of these, the runs added for the analysis of the shells (methods run: r²SCAN+rVV10) used 52 vCPU-minutes.", "Of these, the runs added for the analysis of the Fermi level (methods run: r²SCAN+rVV10) used 60 vCPU-minutes.", "A calculation may also rest on runs that weren't added for it."]}}